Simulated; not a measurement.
{"formula": "Ru2TiSi", "space_group": "Fm-3m", "property": "Seebeck coefficient against doping and temperature", "of": {"carriers": "holes"}, "method": {"name": "Boltzmann equation at a constant relaxation time, on r²SCAN's bands with spin–orbit coupling", "program": "The DFT code and BoltzTraP2 26.3.1", "known_error": "In our tests on six undoped semimetals at 300 K, it had the wrong sign in four, and missed the measured coefficients by 9 to 177 μV/K. In later tests with the DFT code on ScAs and WSi₂, whose bands overlap by over 1 eV, it had the right signs, and missed their small coefficients by up to 7 μV/K. In our tests on 18 doped crystals with gaps under 1 eV in r²SCAN, it missed 76 measured coefficients by 24 μV/K in the median, and nine in ten by under 100."}, "notes": ["BoltzTraP2 interpolated the bands from 78 k-points that symmetry leaves distinct, and misses further points near the edges by about 2 meV.", "In an intermetallic compound of a transition metal, HSE06 can make the gap far too wide.", "The undoped values hang on the gap, and the coefficient above all on the assumption that electrons and holes have the same relaxation time.", "Each mass is that of one parabolic band with as many holes and the same conductivity or Seebeck coefficient. Those are of the holes alone, and count the undoped crystal's own among them.", "While one sign of carrier conducts, the coefficient depends on how the relaxation time changes with energy, and not on its length. The second set of values has scattering in proportion to the density of states, which in doped crystals missed measurements by more, nearly always falling short, and sometimes had the wrong sign.", "Doping only moves the Fermi level in the static crystal's bands, which is crude at 10²¹ per cm³. Phonon drag and polarons are left out, and whether the crystal can be so doped or so heated isn't calculated.", "The remaining notes are on the crystal's structure and ground state.", "In an intermetallic compound, boride, carbide or silicide of a transition metal, the gap in r²SCAN can be too wide as well as too narrow."], "caution": "Some of these results are doubtful; see the notes after them.", "structure": {"cell": {"a": 5.96}, "sites": [["Ru", "8c", 0.25, 0.25, 0.25], ["Ti", "4a", 0, 0, 0], ["Si", "4b", 0.5, 0.5, 0.5]], "relaxed_in": "r²SCAN", "starting_structure": "a calculated one from the Materials Cloud three-dimensional crystals database, as copied in the data set Massive Atomic Diversity"}, "values": {"net_doping_per_cm3": [1e+18, 1e+19, 1e+20, 1e+21], "seebeck_coefficient_microvolt_per_K": {"300 K": [90, 178, 74, null], "600 K": [46, 95, 128, null], "900 K": [42, 62, 138, null]}, "seebeck_coefficient_with_scattering_by_density_of_states_microvolt_per_K": {"300 K": [157, 127, 41, null], "600 K": [108, 118, 78, null], "900 K": [95, 99, 96, null]}, "conductivity_over_relaxation_time_1e18_per_ohm_m_s": {"300 K": [0.45, 1.1, 9.6, null], "600 K": [2.4, 2.7, 9.4, null], "900 K": [5.7, 5.9, 10, null]}, "undoped_seebeck_coefficient_microvolt_per_K": {"300 K": 47, "600 K": 40, "900 K": 40}, "undoped_seebeck_coefficient_with_scattering_by_density_of_states_microvolt_per_K": {"300 K": 150, "600 K": 106, "900 K": 94}, "undoped_conductivity_over_relaxation_time_1e18_per_ohm_m_s": {"300 K": 0.42, "600 K": 2.4, "900 K": 5.7}, "undoped_carriers_of_each_sign_per_cm3": {"300 K": 2.5e+18, "600 K": 1.6e+19, "900 K": 4e+19}, "fermi_level_below_the_valence_band_top_eV": {"300 K": [-0.02, 0.03, 0.16, null], "600 K": [0.0, 0.01, 0.14, null], "900 K": [0.01, 0.02, 0.12, null]}, "conductivity_mass_in_electron_masses": {"300 K": [0.26, 0.27, 0.29, null], "600 K": [0.29, 0.29, 0.3, null], "900 K": [0.31, 0.31, 0.32, null]}, "seebeck_mass_in_electron_masses": {"300 K": [0.42, 0.44, 0.55, null], "600 K": [0.51, 0.52, 0.55, null], "900 K": [0.55, 0.55, 0.57, null]}, "highest_power_factor_over_relaxation_time_1e10_W_per_m_K2_s": {"300 K": 5.5, "600 K": 16, "900 K": 28}, "doping_at_that_power_factor_per_cm3": {"300 K": 6e+19, "600 K": 1e+20, "900 K": 3e+20}, "seebeck_coefficient_at_that_power_factor_microvolt_per_K": {"300 K": 96, "600 K": 110, "900 K": 106}, "with_a_coefficient_of_at_least_100_microvolt_per_K": {"highest_power_factor_over_relaxation_time_1e10_W_per_m_K2_s": {"300 K": 5.5}, "doping_at_that_power_factor_per_cm3": {"300 K": 5e+19}, "seebeck_coefficient_at_that_power_factor_microvolt_per_K": {"300 K": 101}}, "gap_of_these_bands_eV": 0.08}, "ground_state": {"method": "r²SCAN", "program": "dft", "energy_above_hull_meV_per_atom": 0, "magnetic_order": "none"}, "notes_on_the_results": {"notes": ["The undoped crystal's own electrons and holes change the coefficient by 10 μV/K or more up to 10¹⁹ per cm³ at 300 K, up to 10¹⁹ at 600 K and up to 10²⁰ at 900 K, and the second set's often at heavier doping and lower temperature too. Those values hang on the gap, and on giving electrons and holes the same relaxation time. HSE06 gives these bands a gap of 0.71 eV.", "The bands have a gap of 0.08 eV, against a gap of 0.11 eV without spin–orbit coupling. A narrow gap or an overlap can change much with the method, and these results with it.", "Within 0.3 eV of their top, the valence bands have maxima at Γ (one valley, shared by 2 bands) and at Γ (one valley, 0.08 eV lower).", "A null Seebeck coefficient at one doping is where the Fermi level would lie over 0.5 eV beyond the gap, which wasn't calculated.", "The highest power factor is sought among the dopings of 10¹⁷ to 10²¹ per cm³ that give the coefficient the carriers' own sign, and leave the Fermi level within 0.5 eV of the gap. At 300 K its coefficient is under 100 μV/K in size, so the carriers' own conduction of heat would leave a poor thermoelectric."]}, "run_times": {"this_property": ["r²SCAN+SOC single point with band energies, 4 runs (4 atoms, 7×7×7 k-mesh): from 6 s (bands at 2 k-points) to 12 s (bands at 35 k-points) on 4 vCPUs (AMD EPYC), summing to 37 s.", "BoltzTraP2, band interpolation and Boltzmann transport (4 atoms, 6 bands, 78 irreducible k-points): 15 s on 4 vCPUs (Intel Xeon).", "BoltzTraP2, band interpolation and search for valleys (4 atoms, 6 bands, 78 irreducible k-points): 19 s on 4 vCPUs (Intel Xeon).", "Together these used 4.7 vCPU-minutes."]}}